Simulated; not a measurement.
{"formula": "Cs3KNp2Te6", "space_group": "C2/m", "property": "magnetic ground state among collinear orders", "method": {"name": "r²SCAN+rVV10", "program": "dft", "known_error": "On compounds of Ce, Yb and the actinides in our tests, it told rightly whether a magnet has a net moment or is an antiferromagnet in 29 of 41, and gave moments to 30 of 43 that have no magnetic order."}, "notes": ["The moments are spins alone, and a site's is that within a sphere whose radius is about 0.4 of its atom's shortest bond.", "A label such as Te2 counts that element's sites, in the structure's order.", "The values with spin–orbit coupling rest on a further run, with no atom moved and the spins started along c. All the others leave it out. A small change in an actinide's spin doesn't show that the coupling matters little.", "A partly filled 5f shell has several states in r²SCAN, and a calculation can end in one that is up to 0.1 eV per atom above the lowest, with another gap and another ranking of the magnetic orders.", "The moments on neptunium are the spins alone, without the orbital moment, which opposes the spin and is usually as large or larger. The real moments on neptunium, and their order, may be quite different, or they may vanish.", "The fillings of the 5f orbitals in these states weren't compared, so some of the difference between them may not be a coupling of the spins.", "With moments on an open 5f shell, the gap in r²SCAN+rVV10 was typically one to two thirds of HSE06's in our tests, both without spin–orbit coupling, which may narrow them.", "With spin–orbit coupling a gap in r²SCAN+rVV10 is usually too narrow, so it needn't be nearer the real one than the gap without."], "caution": "Some of these results are doubtful; see the notes after them.", "values": {"magnetic_order": "antiferromagnetic", "kind_of_order_is_decided_in_this_method": true, "net_moment_μB_per_formula_unit": 0.0, "site_moments_μB": {"Np": [3.3, -3.3], "Te2": [0.08, -0.08, 0.0]}, "with_spin_orbit": {"sizes_of_spin_moments_μB": {"Np": 3.12}}, "without_it_on_the_same_k_points": {"sizes_of_spin_moments_μB": {"Np": 3.3}}, "list_of_orders": [{"order": "the ground state's order (spins opposed in half of the Np–Np pairs at 4.63 Å, all at 4.67 Å and all at 9.29 Å)", "energy_meV_per_magnetic_atom": -16.7}, {"order": "spins opposed in half of the Np–Np pairs at 4.63 Å, all at 4.67 Å and none at 9.29 Å", "energy_meV_per_magnetic_atom": -16.5}, {"order": "spins opposed in all of the Np–Np pairs at 4.63 Å, all at 4.67 Å and none at 9.29 Å", "energy_meV_per_magnetic_atom": -15.0}, {"order": "spins opposed in all of the Np–Np pairs at 4.63 Å, all at 4.67 Å and all at 9.29 Å", "energy_meV_per_magnetic_atom": -15.0}, {"order": "parallel spins", "energy_meV_per_magnetic_atom": 0}]}, "structure": {"cell": {"a": 8.115, "b": 14.001, "c": 9.187, "beta": 106.92}, "sites": [["Cs", "2a", 0, 0, 0], ["Cs", "4g", 0, 0.3497, 0], ["K", "2d", 0, 0.5, 0.5], ["Np", "4h", 0, 0.1683, 0.5], ["Te", "4i", 0.1949, 0, 0.6882], ["Te", "8j", 0.2484, 0.1853, 0.3022]], "relaxed_in": "r²SCAN+rVV10", "starting_structure": "a calculated one from the Alexandria database"}, "ground_state": {"method": "r²SCAN+rVV10", "program": "dft", "energy_above_hull_meV_per_atom": 5}, "notes_on_the_results": {"notes": ["By their coarse meshes of k-points, the list's energies can be several meV off.", "Spins are opposed in half of the Np–Np pairs at 4.66 Å and in all at 4.71 Å. The spins form (1 1 −1) layers 2.1 to 4.1 Å apart, two up and two down.", "This is the lowest state found from 12 collinear starts. The list's distances and energies, per Np, are from rougher runs with fewer k-points, on the structure relaxed from parallel spins. With the two compared states relaxed and with the full k-points, this state lies 25 meV per Np below parallel spins. The list leaves out further states, from −0.3 up. In the list, the state at 0 is a metal.", "The ground state's band edges weren't searched for again with spin–orbit coupling, so its gap with that may be too wide."]}}